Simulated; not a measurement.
{"formula": "Cu6AgIn", "space_group": "P-6m2", "property": "relaxed structure and formation energy", "method": {"name": "r²SCAN", "program": "dft", "known_error": "On alloys and other crystals with few anions or none in our tests, it missed measured formation enthalpies by 0.05 eV per atom and volumes by 1.5% on average. Its competing phases and elements may have used any of our builds. Put on one zero, their energies agreed within 0.13 meV per atom in nine of ten, but about one magnetic run in fifty ended in another state."}, "notes": ["A learned potential took the relaxation's first steps, and DFT finished it. No distortion of lower symmetry was looked for, except any that an order of spins or orbitals brings, so the crystal may be unstable against one.", "The hull is built from a list of measured and predicted phases of these elements, in the same method. Most of those were relaxed by a learned potential and then loosely by DFT, which in a few left the potential's cell as it was.", "In our tests the cohesive energies of 22 transition metals missed by 0.4 eV per atom on average, and a compound carries its elements' errors in proportion.", "The states at the Fermi level are averaged over about 0.1 eV.", "A label such as Cu1 counts that element's sites, in the structure's order.", "The formation energy is relative to fcc Cu, fcc Ag and tetragonal In.", "Our list of phases has no other structure of this formula, so none was compared."], "structure": {"cell": {"a": 5.36, "c": 4.303}, "sites": [["Cu", "3j", 0.5095, 0.4905, 0], ["Cu", "3k", 0.8258, 0.1742, 0.5], ["Ag", "1a", 0, 0, 0], ["In", "1d", "1/3", "2/3", 0.5]], "relaxed_in": "r²SCAN", "before_relaxation": {"source": "a calculated one from the Alexandria database", "space_group": "P-6m2", "cell": {"a": 5.403, "c": 4.405}, "sites": [["Cu", "3j", 0.5084, 0.4916, 0], ["Cu", "3k", 0.8262, 0.1738, 0.5], ["Ag", "1a", 0, 0, 0], ["In", "1d", "1/3", "2/3", 0.5]]}}, "values": {"formation_energy_eV_per_atom": 0.04, "energy_above_hull_meV_per_atom": 59, "cohesive_energy_eV_per_atom": 3.54, "band_gap_eV": 0.0, "states_at_fermi_level_per_eV_per_atom": 0.23, "unenhanced_sommerfeld_coefficient_mJ_per_K2_per_mol_of_atoms": 0.53, "density_g_per_cm3": 9.37, "volume_Å3_per_atom": 13.38, "magnetic_order": "none", "dimensions_of_bonding": 3, "is_polar": false, "nearest_neighbours_Å": {"Cu–Cu": 2.53, "Cu–Ag": 2.68, "Cu–In": 2.68}, "neighbours": {"Cu1": "8 Cu (2 at 2.53, 4 at 2.61 and 2 at 2.83 Å), 2 Ag at 2.68 Å and 2 In at 2.70 Å [anticuboctahedron]", "Cu2": "8 Cu (2 at 2.56, 4 at 2.61 and 2 at 2.80 Å), 2 In at 2.68 Å and 2 Ag at 2.69 Å [anticuboctahedron]", "Ag": "12 Cu (6 at 2.68 and 6 at 2.69 Å) [anticuboctahedron]", "In": "12 Cu (6 at 2.68 and 6 at 2.70 Å) [anticuboctahedron]"}, "shortest_distances_of_other_pairs_Å": {"Ag–In": 3.77}, "lowest_mixture_of_other_formulas": [{"formula": "Cu", "share_of_atoms": 0.556}, {"formula": "Cu7In3", "space_group": "P-1", "share_of_atoms": 0.278, "formation_energy_eV_per_atom": -0.038, "structure_is_from": "the Materials Project"}, {"formula": "Ag3In", "space_group": "Pmmn", "share_of_atoms": 0.167, "formation_energy_eV_per_atom": -0.054, "structure_is_by_analogy": true}], "energy_above_that_mixture_meV_per_atom": 59}, "notes_on_the_results": {"notes": ["No lower state came from starting with parallel spins."]}, "run_times": {"relaxation_and_ground_state": ["The learned potential PET-MAD, first guess at the structure, which DFT may not use (8 atoms): 12 s on 4 vCPUs (AMD EPYC).", "r²SCAN single point, 5 runs (8 atoms): from 8 s (150 k-points, spin-polarised) to 36 s (972 k-points) on 4 vCPUs, summing to 96 s.", "r²SCAN relaxation (8 atoms, 441 k-points, 5 steps): 13 s on 4 vCPUs (Intel Xeon).", "r²SCAN relaxation (8 atoms, 972 k-points, 5 steps): 20 s on 16 vCPUs (Intel Xeon).", "r²SCAN single point with band energies (8 atoms, 576 k-points, bands at 166 k-points): 40 s on 4 vCPUs (Intel Xeon).", "Together these used 16 vCPU-minutes."]}}